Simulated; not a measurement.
{"series": "Exchange of hydroxide, oxide or water for C₄H₆O₆, to give Si(IV) with 1 × L-tartrate, at a net charge of q", "what_changes": "the net charge q, by protons", "about": "These values are gathered from the members' own records, and the series may have further members that aren't given here. A pair of members is compared in the methods that have both. The methods disagree on it if two put it in opposite orders, each by more than any stated margin, and it's otherwise too close to tell if one is within that margin. Signs are counted likewise. A percentage is null where the mean size is within the margin. Agreement between methods doesn't show that they're right.", "quantities": [{"quantity": "log₁₀ K of exchange, with 12 outer waters", "methods_and_checks": ["Single points in def2-TZVPD and SMD water, with any CCSD(T) in a local approximation (DLPNO) and near its basis limit, on B3LYP-D4's structures and vibrations of the lowest forms that a learned potential proposed, at 25 °C. Any CCSD(T) has ωB97M-V's outer waters. All methods share their arrangements, which scatter by about 6 kJ/mol a solute, so small differences between members may be chance. We found too few measured constants of this sort to check it. As a rough guide, this is the check of our binding constants. Against 553 binding constants that were measured, or follow from measured constants, ωB97M-V's values with 12 outer waters were 2.5 powers of ten off on average (50% of their mean size), with a mean error of +1.8."], "members": [{"member": "q = 0", "note": "[Si(OH)₄] + C₄H₆O₆ ⇌ [Si(C₄H₅O₆)(OH)₃] + H₂O.", "ωB97M-V": 0.6, "PBE0-D3(BJ)": -0.1, "r²SCAN-D4": -0.2, "CCSD(T)": 0.5}, {"member": "q = −1", "note": "[SiO(OH)₃]⁻ + C₄H₆O₆ ⇌ [Si(C₄H₄O₆)(OH)₃]⁻ + H₂O.", "ωB97M-V": 5.8, "PBE0-D3(BJ)": 3.8, "r²SCAN-D4": 3.1, "CCSD(T)": 5.8}, {"member": "q = −2", "note": "[SiO₂(OH)₂]²⁻ + C₄H₆O₆ ⇌ [Si(C₄H₃O₆)(OH)₃]²⁻ + H₂O.", "ωB97M-V": 18.5, "PBE0-D3(BJ)": 15.6, "r²SCAN-D4": 14.3, "CCSD(T)": 18.5}], "agreement": {"margin": 0.5, "all methods": {"on_each_member's_sign": {"agree": 2, "disagree": 0, "too_close_to_tell": 1}, "on_each_pair's_order": {"agree": 3, "disagree": 0}}, "PBE0-D3(BJ) against ωB97M-V": {"on_each_member's_sign": {"agree": 2, "disagree": 0, "too_close_to_tell": 1}, "on_each_pair's_order": {"agree": 3, "disagree": 0}, "mean_difference": -1.87, "mean_absolute_difference_as_percent_of_the_mean_size": 22.5, "mean_absolute_difference_in_changes_between_members_as_percent_of_their_mean_size": 12.3}, "r²SCAN-D4 against ωB97M-V": {"on_each_member's_sign": {"agree": 2, "disagree": 0, "too_close_to_tell": 1}, "on_each_pair's_order": {"agree": 3, "disagree": 0}, "mean_difference": -2.57, "mean_absolute_difference_as_percent_of_the_mean_size": 30.9, "mean_absolute_difference_in_changes_between_members_as_percent_of_their_mean_size": 19.0}, "CCSD(T) against ωB97M-V": {"on_each_member's_sign": {"agree": 2, "disagree": 0, "too_close_to_tell": 1}, "on_each_pair's_order": {"agree": 3, "disagree": 0}, "mean_difference": -0.0333, "mean_absolute_difference_as_percent_of_the_mean_size": 0.4, "mean_absolute_difference_in_changes_between_members_as_percent_of_their_mean_size": 0.6}}}, {"quantity": "log₁₀ K of exchange, with no outer waters", "methods_and_checks": ["Single points in def2-TZVPD and SMD water, with any CCSD(T) in a local approximation (DLPNO) and near its basis limit, on B3LYP-D4's structures and vibrations of the lowest forms that a learned potential proposed, at 25 °C. Each species' form was chosen by ωB97M-V, allowing for outer waters, and so needn't be its lowest without them, or in another method. We found too few measured constants of this sort to check it. As a rough guide, this is the check of our binding constants. Against 553 binding constants that were measured, or follow from measured constants, ωB97M-V's values with no outer waters were 9.3 powers of ten off on average (185% of their mean size), with a mean error of +9.3."], "members": [{"member": "q = 0", "note": "[Si(OH)₄] + C₄H₆O₆ ⇌ [Si(C₄H₅O₆)(OH)₃] + H₂O.", "ωB97M-V": -1.6, "PBE0-D3(BJ)": -2.4, "r²SCAN-D4": -2.2, "LC-ωPBE-D3(BJ)": -1.7, "CCSD(T)": -1.7}, {"member": "q = −1", "note": "[SiO(OH)₃]⁻ + C₄H₆O₆ ⇌ [Si(C₄H₄O₆)(OH)₃]⁻ + H₂O.", "ωB97M-V": 10.8, "PBE0-D3(BJ)": 10.7, "r²SCAN-D4": 10.7, "LC-ωPBE-D3(BJ)": 11.5, "CCSD(T)": 10.8}, {"member": "q = −2", "note": "[SiO₂(OH)₂]²⁻ + C₄H₆O₆ ⇌ [Si(C₄H₃O₆)(OH)₃]²⁻ + H₂O.", "ωB97M-V": 30.2, "PBE0-D3(BJ)": 30.4, "r²SCAN-D4": 30.6, "LC-ωPBE-D3(BJ)": 31.1, "CCSD(T)": 30.2}], "agreement": {"margin": 0.5, "all methods": {"on_each_member's_sign": {"agree": 3, "disagree": 0}, "on_each_pair's_order": {"agree": 3, "disagree": 0}}, "PBE0-D3(BJ) against ωB97M-V": {"on_each_member's_sign": {"agree": 3, "disagree": 0}, "on_each_pair's_order": {"agree": 3, "disagree": 0}, "mean_difference": -0.233, "mean_absolute_difference_as_percent_of_the_mean_size": 2.6, "mean_absolute_difference_in_changes_between_members_as_percent_of_their_mean_size": 3.1}, "r²SCAN-D4 against ωB97M-V": {"on_each_member's_sign": {"agree": 3, "disagree": 0}, "on_each_pair's_order": {"agree": 3, "disagree": 0}, "mean_difference": -0.1, "mean_absolute_difference_as_percent_of_the_mean_size": 2.6, "mean_absolute_difference_in_changes_between_members_as_percent_of_their_mean_size": 3.1}, "LC-ωPBE-D3(BJ) against ωB97M-V": {"on_each_member's_sign": {"agree": 3, "disagree": 0}, "on_each_pair's_order": {"agree": 3, "disagree": 0}, "mean_difference": 0.5, "mean_absolute_difference_as_percent_of_the_mean_size": 4.0, "mean_absolute_difference_in_changes_between_members_as_percent_of_their_mean_size": 3.1}, "CCSD(T) against ωB97M-V": {"on_each_member's_sign": {"agree": 3, "disagree": 0}, "on_each_pair's_order": {"agree": 3, "disagree": 0}, "mean_difference": -0.0333, "mean_absolute_difference_as_percent_of_the_mean_size": 0.2, "mean_absolute_difference_in_changes_between_members_as_percent_of_their_mean_size": 0.3}}}, {"quantity": "the product's shortest bond from the centre to that ligand, in Å", "methods_and_checks": ["B3LYP-D4 in C-PCM water, with no outer waters. Each species' form was chosen by ωB97M-V, allowing for outer waters, and so needn't be its lowest without them, or in another method."], "members": [{"member": "q = 0", "note": "In [Si(C₄H₅O₆)(OH)₃].", "B3LYP-D4": 1.639}, {"member": "q = −1", "note": "In [Si(C₄H₄O₆)(OH)₃]⁻.", "B3LYP-D4": 1.698}, {"member": "q = −2", "note": "In [Si(C₄H₃O₆)(OH)₃]²⁻.", "B3LYP-D4": 1.68}]}]}